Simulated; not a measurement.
{"formula": "TiIr4Al3", "space_group": "I4/mmm", "property": "Mössbauer parameters", "of": {"nucleus": "193Ir"}, "method": {"name": "r²SCAN", "program": "dft", "known_error": "These runs use's own PAW data, which differ from the ground state's."}, "notes": ["Spin–orbit coupling is left out, which can move the gradients at and beside Ir. In our tests it moved some heavy elements' by next to nothing, and Bi's in Bi₂Se₃ by over half."], "structure": {"cell": {"a": 4.139, "c": 12.946}, "sites": [["Ti", "2a", 0, 0, 0], ["Ir", "8g", 0, 0.5, 0.1274], ["Al", "2b", 0, 0, 0.5], ["Al", "4e", 0, 0, 0.2508]], "relaxed_in": "r²SCAN", "starting_structure": "a calculated one from the Alexandria database"}, "values": {"sites": {"Ir": {"isomer_shift_mm_per_s": 0.03, "quadrupole_splitting_mm_per_s": 1.8, "Vzz_1e21_V_per_m2": 11.6, "asymmetry": 0.19, "Vzz_axis": "along c"}}}, "ground_state": {"method": "r²SCAN", "program": "dft", "energy_above_hull_meV_per_atom": 18, "magnetic_order": "none"}, "notes_on_the_results": {"notes": ["The parameters are for atoms at rest. Velocities are for the γ ray of 73 keV. The splitting has the sign of eQVzz, for the ground level's tabulated quadrupole moment Q of +751 mb (Stone, IAEA, INDC(NDS)-0833, 2021).", "By Löwdin's projections in the DFT code, Ir's d orbitals hold 8.14 electrons, and dxy + dx²−y² − (dxz + dyz)/2 − dz² is −0.09, with z along the axis of Vzz. These counts move charge from anions to cations, so they compare only between sites with like neighbours, and to about 0.03 electron. A positive imbalance makes Vzz more positive, but uneven p orbitals, which aren't counted, often outweigh it.", "The isomer shift is against Ir metal, from the density at the nucleus by a straight line that is fitted to the measured shifts of 7 sites. So few sites make the known error itself unsure, and five of them are complex ions, which we calculated in salts of our own choice."]}, "run_times": {"this_property": ["r²SCAN single point with electric field gradients (8 atoms, 4,000 k-points): 72 s on 4 vCPUs (Intel Xeon).", "r²SCAN single point with electric field gradients on a coarser k-mesh as a check (8 atoms, 1,728 k-points): 41 s on 4 vCPUs (Intel Xeon).", "r²SCAN single point (8 atoms, 800 k-points): 14 s on 4 vCPUs (AMD EPYC).", "Together these used 8.5 vCPU-minutes."]}}